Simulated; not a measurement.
{"formula": "K6NaF8", "space_group": "P-31m", "property": "band gap", "method": {"name": "HSE06, without phonons or spin–orbit coupling", "program": "dft", "known_error": "In our tests HSE06 and r²SCAN disagreed on which magnets are half-metals, as on Co₂MnSi and Co₂FeSi, and we have no test of one spin's gap against measurement."}, "notes": ["HSE06 exaggerates a metal's splitting of the spins, and can make a half-metal of one that really has no such gap, or no moments.", "The calculation keeps the crystal's symmetry, so it could miss a gap that needs orbitals or charges to order, or atoms to pair.", "The remaining notes are on the crystal's structure and ground state.", "r²SCAN can give a metal moments that are too large, or that the real one lacks, and can choose the wrong order."], "caution": "The crystal's structure or ground state is in some doubt; see the notes after the results.", "structure": {"cell": {"a": 7.63, "c": 5.382}, "sites": [["K", "6k", 0.3719, 0, 0.2782], ["Na", "1a", 0, 0, 0], ["F", "2d", "1/3", "2/3", 0.5], ["F", "6k", 0.275, 0, 0.7959]], "relaxed_in": "r²SCAN", "starting_structure": "a calculated one from the Alexandria database"}, "values": {"band_gap_eV": 0.0, "gap_of_one_spin_eV": 8.39, "sizes_of_the_largest_moments_within_atomic_spheres_μB": {"F": 0.13}}, "ground_state": {"method": "r²SCAN", "program": "dft", "energy_above_hull_meV_per_atom": 75, "band_gap_eV": 0.0, "magnetic_order": "ferromagnetic", "kind_of_order_is_decided_in_this_method": false}, "notes_on_the_results": {"notes": ["It is a half-metal in HSE06: the majority spin has a gap of 8.39 eV, with the Fermi level about 0.6 eV above the gap's lower edge.", "In r²SCAN it is a half-metal too.", "The remaining notes are on the crystal's structure and ground state.", "The magnetic order is undecided, since the lowest states are too close to rank with confidence.", "The ground state's Fermi level lies less than 0.1 eV below a gap of about 6.8 eV, with 1 hole between them for every 15 atoms. The crystal's carriers and moments are those of holes in its anions' p bands. A functional without exact exchange spreads such holes too far, and so can a hybrid on the same symmetric structure. A real crystal would probably trap them, on single anions or in bonds between two, and not be a magnetic metal."]}, "run_times": {"this_property": ["HSE06 single point with band energies (15 atoms, 80 k-points, bands at 6 k-points, spin-polarised): 83 s on 16 vCPUs (Intel Xeon)."]}}